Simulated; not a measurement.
{"formula": "C16H12N2O5Pb", "space_group": "C2/c", "property": "surface energy and band edges", "of": {"face": "(0 1 0)", "termination": "2 O, with 2 H at 0.23 Å beneath it as cut"}, "method": {"name": "r²SCAN+rVV10 on a slab, with HSE06 for the band edges that are marked so", "program": "dft", "known_error": "In our tests on ten faces, ionisation energies were on average 0.4 eV off in HSE06 and 0.8 in r²SCAN, and up to 1.1 and 1.7 too low (MgO), and seven faces' affinities 0.3 and 0.4 eV off on average, and up to 0.9 and 1.2; the surface energy is untested."}, "notes": ["The band edges are the crystal's own, and leave out the face's states in the gap.", "Layers, chains or molecules can stay where the learned potential left them, with forces under the limit, so the outer atoms' moves are unsure.", "The cut breaks 5.2 Pb–O (2.64 Å) bonds per nm², for the two new faces together.", "The slab is bare and stoichiometric. A learned potential (PET-OMat) chose its cut and starting positions, from which r²SCAN+rVV10 relaxed it, with its middle held. A reconstruction may have been missed.", "The remaining notes are on the crystal's structure and ground state.", "The gap in r²SCAN+rVV10 is typically 20 to 30% too narrow, by our tests."], "structure": {"cell": {"a": 10.098, "b": 19.584, "c": 8.707, "beta": 118.17}, "sites": [["N", "8f", 0.0544, 0.1447, 0.4273], ["H", "8f", 0.0569, 0.378, 0.4133], ["H", "8f", 0.0742, 0.4764, 0.9114], ["H", "8f", 0.1307, 0.0945, 0.659], ["H", "8f", 0.1433, 0.3147, 0.6839], ["H", "8f", 0.1715, 0.3996, 0.9959], ["H", "8f", 0.1905, 0.2014, 0.8378], ["Pb", "4e", 0, 0.0347, 0.25], ["C", "8f", 0.0292, 0.2051, 0.3429], ["C", "8f", 0.0296, 0.3311, 0.3382], ["C", "8f", 0.0595, 0.2683, 0.4321], ["C", "8f", 0.1162, 0.4303, 0.8769], ["C", "8f", 0.1104, 0.1446, 0.5987], ["C", "8f", 0.1195, 0.2666, 0.6145], ["C", "8f", 0.1446, 0.2046, 0.6976], ["C", "8f", 0.2353, 0.4504, 0.8241], ["O", "4e", 0, 0.6094, 0.25], ["O", "8f", 0.1599, 0.0118, 0.0705], ["O", "8f", 0.2268, 0.4276, 0.6854]], "relaxed_in": "r²SCAN+rVV10", "starting_structure": "a measured one from the Crystallography Open Database", "slab": {"atoms": 216, "thickness_A": 29.4, "surface_cell": {"a": 8.71, "b": 9.74, "gamma": 113.9}}}, "values": {"surface_energy_J_per_m2": 0.21, "ionisation_energy_eV": 5.78, "electron_affinity_eV": 3.59, "ionisation_energy_hse06_eV": 6.38, "electron_affinity_hse06_eV": 3.18, "gap_at_face_eV": 1.99, "filled_surface_states_above_valence_top_eV": 0.2, "tensile_surface_stress_averaged_over_directions_N_per_m": 0.3, "outer_atoms_move_out_from_slab_middle_A": {"O": -0.41}}, "ground_state": {"method": "r²SCAN+rVV10", "program": "dft", "energy_above_hull_meV_per_atom": 200, "magnetic_order": "none"}, "notes_on_the_results": {"notes": ["The values leave out spin–orbit coupling, which takes the crystal's gap from 2.19 to 2.16 eV, and can move both band edges."]}, "run_times": {"this_property": ["The learned potential PET-OMat, first guess at the structure, which DFT may not use (72 atoms): 24 s on 4 vCPUs (AMD EPYC).", "The learned potential PET-OMat, screening and relaxations of candidate slabs, 4 runs: from 11 s (at most 128 atoms) to 14 min (at most 200 atoms, 6 faces) on 16 vCPUs, summing to 21 min.", "r²SCAN+rVV10 relaxation in a fixed cell, 4 runs (4 k-points, cell with vacuum): from 78 s (144 atoms, 11 steps) to 7.8 min (216 atoms, 11 steps) on 16 vCPUs (Intel Xeon), summing to 14 min.", "r²SCAN+rVV10 single point, 8 runs: from 12 s (72 atoms, 16 k-points) to 93 s (216 atoms, 4 k-points, cell with vacuum) on 16 vCPUs, summing to 5.9 min.", "r²SCAN+rVV10 single point with band energies, 4 runs: from 12 s (72 atoms, 20 k-points, bands at 1 k-point) to 2.4 min (216 atoms, 9 k-points, bands at 17 k-points, cell with vacuum) on 16 vCPUs, summing to 4.2 min.", "HSE06 single point with band energies (72 atoms, 12 k-points, bands at 3 k-points): 46 s on 32 vCPUs (AMD EPYC).", "HSE06 single point, 2 runs (144 atoms, cell with vacuum): 98 s (4 k-points) and 3.1 min (2 k-points) on 16 vCPUs.", "Together these used 14 vCPU-hours.", "These runs were for 2 cuts of its faces together."]}}